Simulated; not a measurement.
{"formula": "Cs2BiCuBr6", "space_group": "Fm-3m", "property": "refractive index and optical absorption", "method": {"name": "r²SCAN+rVV10 by independent particles, moved to HSE06's gap, without excitons, local fields, phonons or spin–orbit coupling", "program": "dft", "known_error": "In our tests on 54 crystals with direct gaps over 1.2 eV, it missed the refractive index measured below the gap by 3% on average, while Abbe numbers were about a quarter too high, and absorption near the edge was often only half the measured."}, "notes": ["If p, d or f levels of Bi form a band edge, spin–orbit coupling mixes them, which can brighten a weak or forbidden transition, though not one that parity forbids.", "The onsets share the error of HSE06's gap. In our tests on 56 compounds of Tl, Pb or Bi, HSE06 without spin–orbit coupling missed the measured gap by 0.5 eV on average, and was usually too wide.", "The remaining notes are on the crystal's structure and ground state.", "r²SCAN binds monovalent Cu in halides too weakly against divalent Cu and the metal, by 0.3 to 0.5 eV for each Cu atom in our tests against measurement. So it makes the real CuCl, CuBr and CuI unstable, and halides with less Cu too stable.", "r²SCAN+rVV10 puts Cu's and Ag's filled d levels too high, so such a compound's gap is typically 1 to 2 eV too narrow, and can close.", "With spin–orbit coupling a gap in r²SCAN+rVV10 is usually too narrow, so it needn't be nearer the real one than the gap without."], "caution": "Some of these results are doubtful; see the notes after them.", "structure": {"cell": {"a": 10.953}, "sites": [["Cs", "8c", 0.25, 0.25, 0.25], ["Bi", "4a", 0, 0, 0], ["Cu", "4b", 0.5, 0.5, 0.5], ["Br", "24e", 0.2609, 0, 0]], "relaxed_in": "r²SCAN+rVV10", "starting_structure": "a calculated one from the Alexandria database"}, "values": {"refractive_index_at_long_wavelengths": 2.28, "electronic_permittivity": 5.18, "refractive_index_at_589_nm": 2.54, "abbe_number": null, "onset_of_direct_absorption_at_1_per_μm_eV": 2.83, "onset_above_band_gap_eV": 1.22, "onset_of_direct_absorption_at_10_per_μm_eV": 2.88, "direct_absorption_at_589_nm_per_μm": 0, "efficiency_of_an_ideal_solar_cell_0.5_μm_thick_by_direct_absorption_percent": 3.3}, "ground_state": {"method": "r²SCAN+rVV10", "program": "dft", "energy_above_hull_meV_per_atom": 12, "magnetic_order": "none"}, "notes_on_the_results": {"notes": ["Every transition is moved up by 1.08 eV, which makes the least direct gap 2.83 eV, as in HSE06. The band gap in HSE06 is 1.61 eV, and without phonons nothing is absorbed between the two.", "The transition across r²SCAN+rVV10's least direct gap, at L, is forbidden or nearly so: its Kane energy 2|p|²/m is under 0.01 eV. The first transition at that point whose mean Kane energy is 1 eV or more lies 1.27 eV higher. But absorption is strong just above that gap, so the transition across the least direct gap doesn't describe the edge.", "Up to 10 eV, the mean ε₂, smoothed by 0.1 eV, has peaks of 9.1 at 3.2 eV, 7.5 at 3.8 eV, 3.8 at 6.4 eV and 4.7 at 8.9 eV.", "The index rises by 0.3368 from 656 to 486 nm, for an Abbe number of 4.6, which doesn't count, since with phonons the crystal would absorb some of that light across its indirect gap.", "Sunlight (AM1.5G) offers 25.1 mA/cm² above the band gap of 1.61 eV, of which a film 500 nm thick on a mirror, with no reflection at its front, absorbs 2.8 by direct transitions. With only the radiative loss of a perfect absorber with that gap, a film's efficiency would be 3.3%. With so indirect a gap a real film also absorbs with a phonon's help, as silicon does, and could be far more efficient.", "Spin–orbit coupling, which is left out, narrows the least direct gap by 0.91 eV, and may move the onsets by as much. The absorption at 589 nm could then be much stronger. A solar cell's efficiency could be far from this one."]}, "run_times": {"this_property": ["HSE06 single point (10 atoms, 4×4×4 k-mesh): 22 s on 16 vCPUs (Intel Xeon).", "r²SCAN+rVV10 single point with independent-particle optics (10 atoms, 4×4×4 k-mesh, 104 bands, k·p interpolation between the k-points): 39 s on 4 vCPUs (Intel Xeon).", "r²SCAN+rVV10 single point with independent-particle optics (10 atoms, 4×4×4 k-mesh, 1 k-point for the optics, 21 empty bands): 29 s on 4 vCPUs (Intel Xeon).", "Together these used 10 vCPU-minutes."]}}